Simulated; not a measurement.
{"formula": "Ag2GaAlS4", "space_group": "I-4", "property": "large polarons", "method": {"name": "r²SCAN, by Fröhlich's model and Feynman's solution of it, from the band masses, the Born charges and the vibrations at Γ", "program": "dft", "known_error": "In our tests on six simple semiconductors and halides, the electrons' coupling lay within 20% of the value that follows from measurements in five (listed by Devreese, arXiv:cond-mat/0004497) and was half of it in CuCl (whose measured phonon we took from memory), and holes, edges of d or f bands and compounds of Pb, Bi or Po weren't tested."}, "notes": ["Masses are in electron masses, at the polar phonons' energy from each band edge, and α is the Fröhlich coupling. The model leaves out short-range forces, which can trap a carrier whatever its α.", "Here k is in the reciprocal vectors of the cell that is given.", "The remaining notes are on the crystal's structure and ground state.", "r²SCAN puts Cu's and Ag's filled d levels too high, so such a compound's gap is typically 0.6 to 1.1 eV too narrow, and can close."], "structure": {"cell": {"a": 5.746, "c": 10.355}, "sites": [["Ag", "2a", 0, 0, 0], ["Ag", "2c", 0, 0.5, 0.25], ["Ga", "2b", 0, 0, 0.5], ["Al", "2d", 0, 0.5, 0.75], ["S", "8g", 0.2077, 0.2514, 0.6262]], "relaxed_in": "r²SCAN", "starting_structure": "a calculated one from the Open Quantum Materials Database"}, "values": {"electron_frohlich_coupling": 0.477, "electron_polaron_binding_meV": 19, "electron_polaron_mass_m_e": 0.24, "hole_frohlich_coupling": 1.11, "hole_polaron_binding_meV": 46, "hole_polaron_mass_m_e": 1.6, "mean_longitudinal_polar_phonon_meV": 41}, "ground_state": {"method": "r²SCAN", "program": "dft", "energy_above_hull_meV_per_atom": 1, "magnetic_order": "none"}, "notes_on_the_results": {"notes": ["ε∞ is 5.72 and ε₀ is 8.28, and 1/ε∞ − 1/ε₀, as a mean over directions, is 0.0543. The longitudinal polar modes that screen most lie between 23 and 58 meV.", "Electrons, at Γ: the conductivity mass is 0.22, and α uses ⟨√m⟩² = 0.22. Summed over the polar modes, α is 0.48, and with a mean phonon of 41 meV the length √(ħ/2mω) is 20.7 Å. The polaron is bound by 19.4 meV, and its mass is 0.24.", "Holes, at Γ: the conductivity mass is 1.2, and α uses ⟨√m⟩² = 1.2. Summed over the polar modes, α is 1.11, and with a mean phonon of 40 meV the length √(ħ/2mω) is 8.8 Å. The polaron is bound by 45.7 meV, and its mass is 1.6. With the band's anisotropy, the coupling adds to the polaron's mass, to first order, as α = 1.40 would in a round band. By direction and band, the masses run from about 0.33 to 2.4 or more, so one mass stands for them only roughly. Another valley at a point near k = (0.57, 0.01, 0), 0.07 eV further from the gap, is left out.", "Each band within 0.12 eV of an edge is calculated out to 0.4 Å⁻¹ from it, and interpolated smoothly between the calculated directions. The conductivity mass is from the carriers' mean squared speed in those bands, by Boltzmann's weights. Their kT is set to two fifths of the phonons' energy, so that a parabolic band's current would be carried at that energy.", "For the coupling and the range of masses, a band is taken as a parabola in each direction, which understates α and the polaron's mass where it flattens further out. Where it doesn't reach the phonons' energy, the parabola is fitted where it comes nearest to that, and is rough. In the coupling, a split-off band counts by its Boltzmann factor at 300 K, or is left out if it's over 0.04 eV away and flat in some direction. A polaron's mass is the conductivity mass times the factor that Feynman's whole solution gives for the ellipsoid that best fits its band."]}, "run_times": {"this_property": ["r²SCAN DFPT Γ-point phonons, permittivity and Born charges with their ground state (8 atoms, 5×5×5 k-mesh, 6×6×6 k-mesh for the field's response in a reduced basis): 1.8 min on 16 vCPUs (AMD EPYC).", "r²SCAN single point with band energies, 5 runs (8 atoms, 4×4×4 k-mesh): from 7 s (bands at 10 k-points) to 58 s (bands at 169 k-points) on 4 vCPUs (Intel Xeon), summing to 97 s.", "Together these used 35 vCPU-minutes."]}}